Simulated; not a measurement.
{"formula": "Rb7Au5O2", "space_group": "Immm", "property": "spin–orbit splittings at the band edges", "method": {"name": "r²SCAN with spin–orbit coupling", "program": "dft", "known_error": "In our tests on 11 semiconductors with no atom heavier than tellurium, r²SCAN's split-off energies were typically 5% under the measured ones (in Carrier and Wei, arXiv:cond-mat/0403409), while its gaps are usually too narrow, and its spin splittings have had only one test against measurement (Sakano et al., arXiv:1205.3005)."}, "notes": ["The bands, and so the gap, were made self-consistent with spin–orbit coupling, with no atom moved.", "The crystal has an inversion, which with time reversal keeps every level twofold, so no band's spins are split.", "Coordinates of k are in the reciprocal axes of the conventional cell.", "The remaining notes are on the crystal's structure and ground state.", "In an intermetallic compound, boride, carbide or silicide of a transition metal, the gap in r²SCAN can be too wide as well as too narrow.", "With spin–orbit coupling a gap in r²SCAN is usually too narrow, so it needn't be nearer the real one than the gap without."], "values": {"r²SCAN_gap_without_the_coupling_eV": 0.83, "r²SCAN_gap_with_the_coupling_eV": 0.71, "valence_top_at": "zone-boundary point k = (0, 0.5, 0.5)", "conduction_bottom_at": "zone-boundary point k = (0, 0, 1)", "valence_spin_splitting_meV": 0, "valence_spin_splitting_coefficient_α_eV_Å": 0, "conduction_spin_splitting_meV": 0, "conduction_spin_splitting_coefficient_α_eV_Å": 0}, "structure": {"cell": {"a": 5.681, "b": 9.345, "c": 16.535}, "sites": [["Rb", "2a", 0, 0, 0], ["Rb", "4h", 0, 0.2108, 0.5], ["Rb", "8l", 0, 0.278, 0.1669], ["Au", "2d", 0.5, 0, 0.5], ["Au", "4i", 0, 0, 0.3079], ["Au", "4j", 0.5, 0, 0.1523], ["O", "4g", 0, 0.2849, 0]], "relaxed_in": "r²SCAN", "starting_structure": "a measured one from the Crystallography Open Database"}, "ground_state": {"method": "r²SCAN", "program": "dft", "energy_above_hull_meV_per_atom": 4, "magnetic_order": "none"}, "notes_on_the_results": {"notes": ["Without the coupling, neither edge is a threefold level that lies clear of the other bands, so no split-off energy is given."]}, "run_times": {"this_property": ["r²SCAN+SOC single point with band energies (14 atoms, 45 k-points, with a search for the band edges over many further k-points): 23 s on 16 vCPUs (AMD EPYC)."]}}